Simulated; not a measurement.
{"fragment": "N2", "formula": "N2", "covered_by": "F*, 12 in the cell, or 11.0 a nm²", "face": "Ir(211)", "about": "Part of a network of reactions for the thermal atomic layer deposition of Ir on itself. The slab was cut from the crystal at rev-vdW-DF2's lattice (a = 3.859 Å), and is 8.5 Å thick, with its lowest 50% of atoms held. It has (111) terraces three atoms wide, between (100) steps. In rev-vdW-DF2's tests of this slab with Cl, CO and an adatom, a finer k-mesh than the energies' moved an energy of adsorption by up to 0.008 eV (0.4%), a wider cell (where the site was the same) by 0.009 eV (0.5%), and more held layers by 0.02 eV (1.2%), where the percentages are of those energies' mean size.", "method": "Plane-wave PAW DFT in our DFT code. rev-vdW-DF2 made the structures and vibrations, from starts that learned potentials proposed, and r²SCAN+rVV10, optB88-vdW and RPBE are single points on those structures. optB88-vdW is close kin to rev-vdW-DF2, so their agreement shows little. RPBE has no dispersion, so it binds large fragments too weakly, to the slab and to each other. A star marks what is adsorbed. Energies are electronic, with no zero-point energy unless they say so. PET-MAD ran with D3 dispersion. The slab is Ir72, with its lowest 36 atoms held, in a cell of 1.09 nm² by 25 Å, with a dipole correction. Its k-mesh is 2×2 shifted for structures and 3×3 shifted for energies, which are extrapolated from a Gaussian smearing of 0.2 eV. Each energy had a search for lower electronic states. rev-vdW-DF2's also tested for a magnet, and the other methods have spin only where it found one. In a bond or a structure the slab's atoms are marked (s) and the layer's (l), and z is from the slab's highest atom under the layer alone. Atoms count as bonded within 1.22 times the sum of their covalent radii plus 0.1 Å, and hollows of different stacking aren't told apart. Wavenumbers are with the slab held still, so by the reduced mass the stretch of a bond to one of its atoms is too low, by up to about half where that atom is much the lighter. The layer is held still too, so the stretch of a heavy atom's bond to one of its light atoms can be several times too low. The layer's copies are spectators, and whatever the equation names is added to them. Every structure has that same count, which stay whole on the slab but are arranged anew, and its energy is taken against the layer alone, as its own search arranged it, which needn't be the lowest way. What is added can squeeze the spectators into the rest of a small cell, which can cost more than on a wide face at this coverage. Only a metal atom that is added, bare or in a complex, may bond to spectators, and not if one of its ligands is their like. Any other bond to one counts as another species, and so as another step. Whether such a layer would form, or last at a process's temperature, isn't tested here.", "the_layer_alone_in_rev-vdW-DF2": {"copies_by_their_bonds": {"F to 2 Ir": 6, "F to 1 Ir": 6}}, "known_errors": ["Against 9 binding energies of H, O and small molecules on Ru, Rh and Ir, derived from measurements, the mean absolute error was 0.33 eV (29% of the mean size) in rev-vdW-DF2, 0.49 (43%) in r²SCAN+rVV10, 0.33 (29%) in optB88-vdW and 0.29 (25%) in RPBE. In rev-vdW-DF2, all of them were too strong. RPBE's error is mostly that of NH₃ and two alkanes, which it binds too weakly or not at all. In rev-vdW-DF2, 7 differences between them of over 0.2 eV (0.61 on average) were 25% off, and 100% had the right sign. So rev-vdW-DF2 missed our pass mark (0.2 eV and 25%, with differences under 50% off and 85% right in sign). Trends between faces are barely tested. No measured case had a halogen, a precursor or a large ligand, or was on Mo or a compound.", "That check is of clean faces. Among spectators only two values were checked, water's binding among O on Ru and CO's barrier to burning among O on Rh (with 0.44 of a layer, against the measured 0.5), and the mean absolute error was 0.18 eV (20% of the mean size) in rev-vdW-DF2, 0.33 (37%) in r²SCAN+rVV10, 0.18 (21%) in optB88-vdW and 0.27 (30%) in RPBE. These are too few for a pass.", "A lower arrangement may exist. A fragment that is no step's reactant has seldom had such a start.", "Of 161 random states and tops on covered faces, a search twice as long from another seed found one lower by over 0.1 eV for 29 (18%), by 1.12 eV at most, and only a higher one for 25. It found one for 1 of the 2 that had none.", "In 14 random cases with no spin in the narrower cells, VASP's r²SCAN+rVV10 gave the saddles' heights over their two ends within 0.008 eV of this program's on average (1.0% of their mean size), and 0.04 eV at worst."], "search": "The learned potential PET-MAD relaxed 68 starts, and then 32 changes to the lowest. Another learned potential relaxed the lowest again. DFT relaxed 4 of the proposed structures.", "reaction": "N2(g) → N2*", "its_energy_eV": {"covered": {"rev-vdW-DF2": -0.15, "r²SCAN+rVV10": -0.4, "optB88-vdW": -0.14, "RPBE": 0.64, "range": "1.04 eV, 313% of their mean size (0.26 eV without RPBE)", "signs": "differ, but only by RPBE's"}, "clean": {"rev-vdW-DF2": -0.99, "r²SCAN+rVV10": -1.13, "optB88-vdW": -0.95, "RPBE": -0.62}}, "rise_from_the_clean_face_eV": {"rev-vdW-DF2": 0.84, "r²SCAN+rVV10": 0.73, "optB88-vdW": 0.81, "RPBE": 1.26, "range": "0.53 eV, 58% of their mean size (0.11 eV without RPBE)", "signs": "agree"}, "in_rev-vdW-DF2": {"bonded": "N to 1 Ir", "bonded_on_the_clean_face": "N to 1 Ir", "bonds_to_the_slab_Å": {"N2–Ir(s)": [1.99]}, "own_bonds_Å": {"N1–N2": 1.11}, "bader_charge_e": 0.0, "bader_charges_e": {"N1": 0.2, "N2": -0.19}, "work_function_eV": {"the_layer_alone": 7.52, "with_it": 7.36}, "wavenumbers_cm-1": "113 122 313 353 359 2239", "to_the_nearest_spectators_Å": ["N2–F(l) 2.71", "N2–F(l) 2.75", "N2–F(l) 2.80"], "structure_Å": "N1 0.00 0.00 2.22; N2 0.20 0.26 1.16; Ir(s) 0.61 0.74 -0.72; F(l) -1.78 2.11 1.10; F(l) 2.32 -1.49 1.03; F(l) 1.86 2.46 1.66"}, "run_times": ["a search for a fragment's layers with the learned potential PET-MAD (98 atoms): 3,313 s on 16 vCPUs (AMD EPYC).", "anneals by molecular dynamics, and relaxations with a learned potential, and not DFT (84 atoms): 93 s on one shared H100.", "relaxations with a learned potential, and not DFT, 2 runs (84 to 86 atoms): 2 s each on one shared H100.", "rev-vdW-DF2 relaxation of a slab in our DFT code, 9 runs (84 to 86 atoms): 61 to 357 s each on 16 vCPUs (AMD EPYC, Intel Xeon).", "rev-vdW-DF2 single point on a slab in our DFT code, with a search for lower electronic states, 4 runs (84 to 86 atoms): 45 to 462 s each on 16 vCPUs (AMD EPYC).", "a search for a fragment's poses with the learned potential PET-MAD (74 atoms): 166 s on 16 vCPUs (AMD EPYC).", "a search for a fragment's poses among spectators with the learned potential PET-MAD (86 atoms): 263 s on 16 vCPUs (AMD EPYC).", "r²SCAN+rVV10 single point on a slab in our DFT code, with a search for lower electronic states, 2 runs (84 to 86 atoms): 213 to 253 s each on 16 vCPUs (AMD EPYC).", "optB88-vdW single point on a slab in our DFT code, with a search for lower electronic states, 2 runs (84 to 86 atoms): 56 to 88 s each on 16 vCPUs (AMD EPYC).", "RPBE single point on a slab in our DFT code, with a search for lower electronic states, 2 runs (84 to 86 atoms): 57 to 64 s each on 16 vCPUs (AMD EPYC).", "rev-vdW-DF2 force constants of an adsorbate by finite differences in our DFT code (86 atoms): 202 s on 16 vCPUs (AMD EPYC)."]}